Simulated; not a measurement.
{"formula": "Si2(CN2)N2", "space_group": "Aea2", "property": "point defect", "of": {"defect": "Zr on C's site"}, "method": {"name": "r²SCAN supercell at one k-point, searched from several starting structures in PBEsol, corrected for its size, and set against HSE06's band edges, with the energies of the states that are stable or nearly so from a larger supercell of 168 atoms", "program": "VASP 6.6.1, with our DFT code for the band edges and the permittivity, and pydefect 0.10.1 for the correction", "known_error": "Twenty-nine levels of Ti to Cu, nearly all in tetrahedral semiconductors, were 0.2 eV from measured ones on average, but both in gaps of over 3.5 eV were 0.8 too high; formation energies were 0.5 eV off for Schottky and Frenkel pairs, nearly all in halides, and a like calculation of neutral oxygen vacancies was 0.8 eV off; those tests had no larger supercell and no 4d or 5d guest."}, "notes": ["Charges from +4 to −4 were calculated, in a supercell of 84 atoms whose images lie 10.9 Å apart. There, at one mean-value k-point, away from Γ, VASP relaxed 38 defect structures with PBEsol, and then, with r²SCAN, the best at each charge that the defect held. A relaxation stops, often at its first step in the second functional, once it is predicted to gain under 4 meV more in the first or 8 meV in the second, and that gain is counted. One that runs out of steps may have up to 50 meV left. The size correction (after Kumagai and Oba) uses a static permittivity of 4.9 to 8.8 by axis.", "Where Zr has a partly filled d or f shell, its levels are less sure, since r²SCAN misplaces such a shell.", "The remaining notes are on the crystal's structure and ground state.", "The gap in r²SCAN is typically 20 to 30% too narrow, by our tests."], "caution": "Some of these results are doubtful; see the notes after them.", "values": {"host_band_gap_eV": 5.77, "stable_charges": [2, 1, 0], "further_charges_may_be_stable": true, "transition_levels": [{"charges": "+2/+1", "above_valence_band_eV": 0.43, "below_conduction_band_eV": 5.35}, {"charges": "+1/0", "above_valence_band_eV": 1.9, "below_conduction_band_eV": 3.88}], "formation_energy_with_fermi_level_at_valence_band_top_eV": {"+2": 1.99, "+1": 2.42, "0": 4.32}, "formation_energy_with_fermi_level_in_mid_gap_eV": 4.32, "growth_for_these_energies": {"chemical_potentials_from_elements_at_0_K_eV": {"Zr": -4.49, "C": 0.0}, "in_equilibrium_with": ["the phases into which the crystal would decompose, in its place", "elemental C", "solid Zr₂(CN₂)N₂ from our own calculations"]}, "unpaired_electrons": {"+2": 0, "+1": 1, "0": 0}, "capture_of_a_carrier": {"charge_before": 1, "captures": "electron", "zero_phonon_line_eV": 3.88, "relaxation_energy_eV": 1.07, "mean_phonon_energy_meV": null, "huang_rhys_factor": null, "classical_barrier_to_nonradiative_capture_eV": null, "emission_peak_if_radiative_eV": 2.81, "emission_width_at_300_K_eV": 0.69}}, "structure": {"cell": {"a": 5.469, "b": 13.925, "c": 4.85}, "sites": [["Si", "8b", 0.0971, 0.2023, 0], ["C", "4a", 0, 0, 0.0489], ["N", "8b", 0.0286, 0.0856, 0.0551], ["N", "8b", 0.1257, 0.2281, 0.6543]], "relaxed_in": "r²SCAN", "starting_structure": "a calculated one from the Materials Project"}, "ground_state": {"method": "r²SCAN", "program": "our DFT code", "energy_above_hull_meV_per_atom": 85, "magnetic_order": "none"}, "notes_on_the_results": {"notes": ["Aligned by the mean electrostatic potential, HSE06's valence-band top lies 0.60 eV below r²SCAN's, and its conduction-band bottom 0.24 eV above r²SCAN's, whose gap is 4.93 eV with the supercell's settings. Unless it is said below, a deep level stays put while those edges move, so its depth changes by that edge's shift.", "With r²SCAN, VASP also relaxed the states that are stable or nearly so in a larger supercell, of 168 atoms whose images lie 13.9 Å apart, and corrected them likewise. That changed their energies by +0.06 eV at +2, −0.13 eV at +1, −0.08 eV at 0, −0.12 eV at −1, +0.04 eV at −2, −0.21 eV at −3 and −0.20 eV at −4. The results include those changes, while the structures, the relaxation that follows a capture and any other state's energy are the first cell's. Counting from the valence-band top, the first cell alone gave (+2/+1) at 0.62 eV; (+1/0) at 1.84 eV; (0/−1) at 4.25 eV; (−1/−2) at 4.38 eV; (−2/−3) at 5.39 eV; (−3/−4) at 5.40 eV. Not all of that is settled. A still larger cell might move (+2/+1), (−1/−2) and (−2/−3) by up to as much again, either way.", "At a charge of 0, it has 2 N at 1.89 Å, where C had 2 N at 1.20 Å, and lies 1.3 Å off the site. At a charge of −1, with one unpaired electron and 58% of the atoms' spin on one C and one N, it has 2 N at 1.92 Å, where C had 2 N at 1.20 Å, and lies 1.2 Å off the site. At a charge of +1, with one unpaired electron and 62% of the atoms' spin on one N, it has 2 N at 1.85 to 2.01 Å, where C had 2 N at 1.20 Å, and lies 1.7 Å off the site, and 2 N atoms have moved 0.5 to 0.7 Å off their sites. At a charge of +2, it has 2 N at 1.83 to 2.16 Å, where C had 2 N at 1.20 Å, and lies 1.9 Å off the site, and one N atom has moved 1.3 Å off its site, and two N have formed a bond of 1.60 Å. At a charge of −2, it has 2 N at 1.90 Å and 1 C at 2.30 Å, where C had 2 N at 1.20 Å, and lies 1.5 Å off the site.", "By these energies the crystal can't form from N₂ at 1000 K and 1 bar (−1.03 eV for N), so, of the growths that its competing phases allow, the one that needs the least of that gas is taken, whether or not it is the best. These energies put the crystal 82 meV per atom above its competing phases of other formulas, so it is taken as level with them, which narrows the chemical potentials' range or fixes them.", "At a charge of +1 the defect can capture an electron from the conduction-band bottom, which frees 3.88 eV. The atoms then rearrange, by 21.2 amu^½ Å in mass-weighted distance, and give 1.07 eV to phonons, so the emission peaks at 2.81 eV. Of that relaxation, 0.26 eV is the correction for the cell's size, mostly for the ions' polarisation beyond it. The motion and its forces are only those within the cell. An atom moves by 1.5 Å or more, so that distance is too long if a like site lies nearer. By the forces that set off that motion, the phonons' mean energy is 71 meV, and so the Huang–Rhys factor is 15. That makes the band 0.65 eV wide at half its height in the cold, and 0.69 eV at 300 K. The two states' parabolas cross 1.9 eV up, which is the classical barrier to capture without light. Any error in HSE06's gap passes into these energies. One pair of parabolas doesn't describe so long a move, so the phonons' energy, the Huang–Rhys factor and the barrier can't be trusted. This isn't the light of a transition within Zr's own d or f shells, which wasn't calculated. The electron is taken from its band's edge, though by this method it first traps itself in this crystal, by 1.38 eV, which would lower the zero-phonon line by as much. In our tests in GaN, this method's emission peaks were 0.15 to 0.9 eV too low.", "At a charge of −1, but for the move of the conduction-band bottom to HSE06's, electrons are bound hardly more deeply than in the perfect crystal, if at all, and may lie on the host. So that charge isn't counted. Whether a charge more negative than 0 is stable isn't known, since that turns on an energy that this method can't give.", "These numbers aren't settled, and are only for information. With the Fermi level at the valence-band top, the formation energy came out at 2.99 eV at a charge of +3, 8.53 eV at −1, 13.07 eV at −2, 18.21 eV at −3 and 23.62 eV at −4. Counted from the valence-band top, the runs put the level (0/−1) at 4.21 eV, the level (−1/−2) at 4.54 eV, the level (−2/−3) at 5.15 eV and the level (−3/−4) at 5.41 eV.", "No growth is in equilibrium with so unstable a crystal. Its own atoms' chemical potentials are on average 0.08 eV higher than those that are used, and one element's may be many times that, which would shift the formation energies, but not the levels. The supercell's shape and volume were held, and the strain around this Zr reaches its images, so the formation energies may be too high or too low.", "The level (+2/+1) lies inside r²SCAN's own valence band, and would leave the gap if it moved with that edge to HSE06's. By this method, the last hole at a charge of +2 is bound hardly more deeply, if at all, than one that traps itself in the perfect crystal, which gains 0.30 eV with its self-interaction avoided. So it may belong or pass to the host, and that charge may not be stable. Each charge's spin was chosen at a k-point that splits degenerate levels, and in PBEsol unless another came close there, so a higher one may be the true one. An electron that might trap itself beside it wasn't sought. This Zr has no valence electron left to give once the defect's charge is 0, so at +2 the further holes are on the host's atoms. Only the nearest neighbours are listed, so longer bonds may be left out. HSE06 often makes so wide a gap too narrow, by a few tenths of an eV or, in the widest, by over 2 eV, so levels may lie further from one edge or both than is given, and one just inside the true gap may be missed. The edges' error also passes into the formation energies of charged states, and of those with a shallow or localised carrier.", "This defect has no settled list of stable charges in HSE06 or DD-RSH-CAM, so the functionals aren't compared on those, or on whether it has donor or acceptor levels. Of the levels that can be compared, (+2/+1) differs most: r²SCAN, HSE06 and DD-RSH-CAM put it 7%, 9% and 16% of the way up their gaps, and differ by 9% of the gap. Levels that aren't settled in HSE06 or DD-RSH-CAM are left out of this comparison, and the functionals may differ more on those. These results aren't independent: each hybrid starts from r²SCAN's structures and spins and tries no other charge, and r²SCAN takes HSE06's band edges.", "Across a series of dopants on C's site in this crystal, r²SCAN, HSE06 and DD-RSH-CAM only partly agree on the trend of the levels that all three give as values. Among 9 dopants, 21 pairs of those levels have the same charges and lie at least 5% of the gap apart in some functional, and all three put 16 of these pairs in the same order. That leaves out any level that one of them doesn't settle, on which they may agree less. On whether a dopant can turn positive, negative, both or neither anywhere in the gap, they agree for 4 of the 6 whose stable charges all three give."]}, "run_times": {"this_property": ["Our DFT code, r²SCAN single point (14 atoms, 75 k-points): 8 s on 4 vCPUs (AMD EPYC).", "Our DFT code, HSE06 single point with band energies (14 atoms, 36 k-points, bands at 5 k-points): 26 s on 16 vCPUs (AMD EPYC).", "Our DFT code, r²SCAN single point with band energies (14 atoms, 144 k-points, bands at 4 k-points): 12 s on 4 vCPUs (AMD EPYC).", "Our DFT code, r²SCAN DFPT Γ-point phonons, permittivity and Born charges with their ground state (14 atoms, 75 k-points, further k-points of its own for the field's response): 12 s on 16 vCPUs (AMD EPYC).", "pydefect, finite-size charge corrections, 49 runs: 2 to 4 s each on 4 vCPUs, summing to 2.0 min.", "Its runs, timed or not, include those on the perfect crystal, and any on an element, but not those behind its hull of competing phases."]}}